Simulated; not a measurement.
{"formula": "RbAgHfTeSeS", "space_group": "P2_1/m", "property": "optical response and colour of a metal", "method": {"name": "r²SCAN+rVV10", "program": "dft", "known_error": "In our tests on 21 metals, its reflectance near 633 nm missed the measured one by 4 percentage points in the median, but by 19 to 28 in copper, TiN and AuAl₂, and in an earlier test by 38 in VN."}, "notes": ["The spectrum is that of independent particles, without local fields or spin–orbit coupling. The free electrons' damping isn't calculated, but taken as 0.1 eV. The transitions between bands are smeared by 0.1 eV, and their lifetimes, which would smooth peaks and dips, are left out.", "A reflectance is a flat surface's at normal incidence, and the colour is that of its mirror reflection in daylight. They and ε are means over polarisations. The film is free-standing and has that mean ε, and the sunlight is AM1.5G. The sphere is far smaller than the wavelength, and a value for a range is a mean over photon energy.", "The remaining notes are on the crystal's structure and ground state.", "r²SCAN+rVV10 puts Cu's and Ag's filled d levels too high, so such a compound's gap is typically 0.6 to 1.1 eV too narrow, and can close."], "values": {"unscreened_plasma_energy_of_free_electrons_eV": null, "polarisation_of_plasmon_and_onset": "none, as they are those of the mean ε", "lowest_plasmon_eV": null, "interband_onset_eV": null, "reflectance_percent": {"450 nm": 35, "550 nm": 30, "633 nm": 27, "650 nm": 27}, "permittivity_at_633_nm": {"ε1": 9.7, "ε2": 1.8}, "interband_ε2": {"0.5 eV": 0.62, "0.75 eV": 0.29, "1 eV": 0.33, "1.25 eV": 0.4, "1.5 eV": 0.87, "2 eV": 1.8, "3 eV": 8.8, "5 eV": 7.2}, "colour_CIELAB": {"L*": 62, "a*": -1, "b*": -6, "C*": 6}, "sunlight_absorbed_by_an_opaque_piece_percent": 73, "daylight_through_a_10_nm_film_percent": 60, "width_of_hyperbolic_range_eV": 0.0, "absorption_of_a_small_sphere_in_water_um2_per_um3": {"400 to 700 nm": 6.1, "700 to 1350 nm": 0.68}, "mean_interband_ε2_from_800_to_2500_nm": 0.43}, "structure": {"cell": {"a": 8.568, "b": 3.944, "c": 10.179, "beta": 111}, "sites": [["Rb", "2e", 0.2375, 0.25, 0.2483], ["Ag", "2e", 0.0699, 0.25, 0.6047], ["Hf", "2e", 0.674, 0.25, 0.146], ["Te", "2e", 0.7161, 0.25, 0.4372], ["Se", "2e", 0.1183, 0.25, 0.8738], ["S", "2e", 0.5332, 0.25, 0.8771]], "relaxed_in": "r²SCAN+rVV10", "starting_structure": "a calculated one from the Open Quantum Materials Database"}, "ground_state": {"method": "r²SCAN+rVV10", "program": "dft", "energy_above_hull_meV_per_atom": 0, "magnetic_order": "none"}, "notes_on_the_results": {"notes": ["In this method it is a semimetal, whose few free carriers depend on how the Fermi level is smeared. Their plasma energy comes out about 0.4 eV (0.6 along b, 0.3 at 47° from a and 0.2 at 26° from c), which is too rough to count as a value, and the plasmon gets none either.", "Up to 8 eV, the mean ε₂ of the transitions between bands has local peaks of 9.4 at 2.9 eV and 7.5 at 5.1 eV. It is already over 1 at 0.3 eV, the lowest energy that is looked at, so no onset is given. But it falls under 1 higher up. Counting only energies below 5 eV, it stays there longest from 0.39 eV, and that stretch ends at 1.52 eV.", "At 633 nm, depending on the polarisation, the reflectance runs from 25 to 29%, a contrast of 4 points.", "Between 0.5 and 5 eV, a small sphere of it in water absorbs with its most prominent peak at 3.64 eV, where its cross-section for each volume is 26 μm² per μm³ and ε is 1.2 + 5.8i for the polarisation that absorbs most. By 5 eV that cross-section has risen further, to 33. The sphere's plasmon needs ε₁ near −3.5 and a small ε₂.", "From 7.15 eV to 8 eV, the highest that is looked at, ε₁ is negative for one polarisation and positive for another, and that is the widest of several such stretches. But to count as hyperbolic it has to be larger in size than ε₂ in both, and no such range is 0.05 eV wide. Within that stretch it comes nearest at 7.84 eV, where ε is −0.77 + 4.3i at 46° from c and 0.68 + 5.4i at 25° from a."]}, "run_times": {"this_property": ["r²SCAN+rVV10 single point with independent-particle optics (12 atoms, 192 k-points, 190 bands, k·p interpolation between the k-points): 1.9 min on 16 vCPUs (Intel Xeon)."]}}